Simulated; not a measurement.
{"formula": "Ag2AsOF5", "space_group": "Imm2", "property": "elastic stiffness", "method": {"name": "r²SCAN, from the stresses under small strains with the atoms relaxed, at 0 K", "program": "dft", "known_error": "In our tests of r²SCAN on semiconductors and insulators without moments, the bulk modulus was typically 6% from the measured one (167 crystals), and the shear modulus 4%, mostly too high (57)."}, "notes": ["The remaining notes are on the crystal's structure and ground state.", "r²SCAN puts Cu's and Ag's filled d levels too high, so such a compound's gap is typically 1 to 2 eV too narrow, and can close."], "caution": "Some of these results are doubtful; see the notes after them.", "structure": {"cell": {"a": 6.196, "b": 7.875, "c": 6.275}, "sites": [["Ag", "4d", 0, 0.2426, 0], ["As", "2a", 0, 0, 0.4384], ["O", "2a", 0, 0, 0.1694], ["F", "2a", 0, 0, 0.7221], ["F", "4c", 0.2908, 0, 0.4627], ["F", "4d", 0, 0.224, 0.4628]], "relaxed_in": "r²SCAN", "starting_structure": "a calculated one, made by putting other elements into a structure from the Materials Project or the Crystallography Open Database and relaxing it with the learned potential PET-OMat"}, "values": {"bulk_modulus_GPa": null, "shear_modulus_GPa": null, "young_modulus_GPa": null, "poisson_ratio": null, "elastically_stable": null, "elastic_constants_GPa": null, "density_g_per_cm3": 4.36}, "ground_state": {"method": "r²SCAN", "program": "dft", "energy_above_hull_meV_per_atom": 66, "magnetic_order": "none"}, "notes_on_the_results": {"notes": ["A strain of about 1% moves atoms by up to 0.43 Å, and that cell ends about 4 meV per atom below the relaxed crystal. So the crystal is unstable, or only a small barrier keeps it from a lower structure, and there are no reliable elastic constants. Atoms of the site F2, counting that element's sites in the structure's order, move furthest, one of them roughly along c, under the strain ε₂ = −1%, ε₅ = +1.5% (x along a and y in the plane of a and b).", "A linear fit to the stresses all the same gives, in GPa, C₁₁ = 54.4, C₁₂ = 15.3, C₁₃ = 15.5, C₂₂ = 29.4, C₂₃ = 14.0, C₃₃ = 46.4, C₄₄ = 1.2, C₅₅ = −11.5, C₆₆ = 3.7 (atoms relaxed under strains of about 1%, x along a and y in the plane of a and b). By those the crystal would be mechanically unstable, but such a fit can't show that it is. These numbers may be far off, and don't count as results.", "That fit includes the lower structure's stress, so its numbers aren't this crystal's."]}, "run_times": {"this_property": ["r²SCAN relaxation in a fixed cell for the elastic constants, 6 runs (9 atoms, 5×5×5 k-mesh): from 13 s (5 steps) to 28 s (10 steps) on 16 vCPUs (AMD EPYC), summing to 2.1 min."]}}